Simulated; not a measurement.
{"title": "A matched pair for the selective deposition of HfO₂: Hf(NMe₂)₄, with no inhibitor, on F-covered TiN and on HfO₂", "precursor": "Hf(NMe₂)₄ [tetrakis(dimethylamido)hafnium]", "series": ["Selective deposition: Hf(NMe₂)₄ [tetrakis(dimethylamido)hafnium], with no inhibitor, on two surfaces. The first is each member in turn, and the second is amorphous HfO₂ with 6.7 OH per nm²"], "method": "Plane-wave PAW DFT, on periodic slabs. Learned potentials quenched any glass and proposed the poses and paths, and r²SCAN+rVV10 refined the lowest, so it gives the structures, bond lengths and charges. The other functionals' energies are single points on those structures, with hybrids only where the slab has a gap. A lower pose or path may exist, and only a few sorts of first reaction were searched.", "known_errors": "Such calculations failed our test of whether they predict a measured selectivity. A kinetic rule, which we fixed beforehand, turned their energies into a call of growth on one surface, on the other, or with no selectivity. It was right for 22 of 50 published cases (44%), where always saying “no selectivity” is right for 25. Of the 25 selective cases it got 6 and had 3 backwards, and it called 9 of the other 25 selective. Where all the functionals agreed it was right for 19 of 38. On 24 further cases it got 11, as does that same guess. This tests the slabs, the energies and that rule together, and says nothing of any one energy's accuracy. The simpler comparisons of rates that are given here weren't tested themselves, and neither they nor the methods' agreement should be read as a forecast of whether or where a film grows. Each surface is one small, ideal patch, which is taken to stay as it is. A rate is that of the most reactive site that was found, however scarce, so a face with few such sites can seem as reactive as one with many. Steps, grain boundaries, dirt, later reactions, the precursor's decomposition in the gas and the growth of nuclei are left out, so a ratio of first steps' rates isn't a film's selectivity. This method's transition states missed our check against measurements: r²SCAN+rVV10 put 18 of 19, mostly of small molecules on silicon and metals, lower against the gas than experiments do, and was off by 0.38 eV on average (76% of their mean size, or 3.7 decades in a rate at 250 °C), and rev-vdW-DF2 by 0.30 eV (59%). A second check judged r²SCAN+rVV10's mean errors by pass marks that we fixed beforehand. Its measurements are mostly of small molecules, and its desorptions mostly of weakly bound ones, near 200 K. The 55 free-energy barriers to desorption from metals were 22% off, mostly too high, which passes, but is no better than guessing one value for all (rev-vdW-DF2 was 30% off, mostly too low, and misses). Without Au and Ag r²SCAN+rVV10's error is 32%, which would miss. The 31 on bare oxides and graphite were 18% off, which passes (rev-vdW-DF2 was 29% off, and misses). The 20 prefactors of desorption were 1.5 decades off, mostly too high, which only just passes, but is no better than guessing one value for all. The 16 free-energy barriers to a first reaction on metals were 26% off, mostly too low, which misses (rev-vdW-DF2 was 26% off, mostly too low, and misses). The 14 free-energy barriers to a layer's decomposition on metals were 51% off, mostly too high, which misses, and is no better than guessing one value for all (rev-vdW-DF2 was 50% off, and misses). The worst was four times too high, in a perfect layer that left its fragments no free site, and 3 more layers gave no value. The 10 chances that a precursor reacts at a collision were 4.2 decades off, too high in 8, which misses, and is no better than guessing one value for all (rev-vdW-DF2 was 4.0 decades off, too high in 8, and misses). About half of those references are our estimates from the dose that saturates a face, whereas the calculation is for its best site. The 12 chances that H₂ or CH₄ reacts at a collision with a metal were 1.6 decades off, too high in 12, which passes (rev-vdW-DF2 was 1.0 decades off, too high in 10, and passes). The 43 full layers' densities were 27% off, which misses. On metals the outcome was right for 42 of 43 molecules that react on heating, and 18 of 27 that leave whole, which misses. Another 5 of its slowest cases hadn't ended. No rate was checked for a precursor of Mo, Ru or Hf, on a native oxide, or for any precursor on a layer.", "definitions": "Energies are electronic ones, in eV, with no zero-point term. A binding energy, a top and a reaction energy count from the surface and the molecule apart, and are negative where they lie lower. A reaction's top is its highest saddle, or what stands in for one, and its products may lie higher still. Its barrier is that top above the whole molecule's bound state, as it's given. No barrier was searched between that state and the gas or a path's start, so the desorption barrier is taken as the binding's size. A reaction's values are those of the site where its path was followed, and its product may lie lower at another. A table of the fastest reaction's rates takes each method's own fastest at each temperature. A star marks what is bound to the surface, and ·H a molecule or ligand that has taken up a hydrogen.", "rates": {"about": "Rates are by transition-state theory, from each named method's energies on r²SCAN+rVV10's structures, with a value for each temperature. The spread is the range of the methods' logarithms. rev-vdW-DF2 and optB88-vdW are close kin, so their agreement shows little. Gases are ideal, with their translation, rigid rotation, symmetry number and spin. Calculated vibrations are r²SCAN+rVV10's harmonic ones, of the whole molecule and of the surface's light atoms that it engages. A small imaginary one counts as real, and any under 50 cm⁻¹ is raised to that. Estimated vibrations come from a rule of ours, which turns a gas's rigid motions into soft vibrations and is fitted to calculated ones, so their prefactors are only typical ones. On 919 calculated states, most of them outside that fit, it misses the free energy's thermal part by 12% on average (about 13-fold in a rate at 280 °C), and by far more with bulky ligands, so it's shifted to match a like calculated state where there is one. Every site is taken to cover 0.2 nm², to match the calculated one, to ignore its neighbours and to trap each molecule that strikes it while it's empty. Desorption follows from that by detailed balance. “At once” marks a constant over kT/h, about 10¹³ s⁻¹, where this theory fails and no spread is given. A reaction's rate is how fast an unreacted site is converted for good, if that were its only reaction. A product can fall back until its by-product leaves, or until a further step uses it up, which is assumed to take a second. Only the time that a site spends unreacted is counted, so a rate can exceed that step's. The rate includes the wait for a molecule, so it can't exceed the collisions, and methods that all reach that limit may still differ on the barrier. Tunnelling, other conformers and a weakly bound molecule's free gliding are left out, so the spread isn't the whole error. These are single steps on an ideal face, and not rates of growth.", "celsius": [150, 250, 350], "pressures_Pa": {"precursor": 10}}, "surfaces": {"F-covered TiN": {"is": "TiN(111), with a full layer of F in the places of the next N", "note": "The full, ordered layer is an idealised ending.", "work_function_eV": {"r²SCAN+rVV10": 4.31}}, "HfO₂": {"is": "amorphous HfO₂ with 6.7 OH per nm²", "note": "This is one patch of 1.2 nm² of one glass, whose sites differ from each other and from other patches'.", "slab's_band_edges_from_the_vacuum_eV": {"r²SCAN+rVV10": {"highest_filled": -5.69, "lowest_empty": -1.4}, "HSE06-D3(BJ)": {"highest_filled": -6.39, "lowest_empty": -1.07}}}}, "precursor_on_the_clean_surfaces": {"F-covered TiN": {"cell": "0.93 nm², 108 atoms before the gas, 3×3 k-points and 570 eV", "whole_molecule": {"held_by": "no bond or hydrogen bond, going by distances", "shortest_distances_Å": {"its Hf to the face's F": 3.45}, "bader_charge_of_the_bound_molecule_e": 0.08, "binding_energy_eV": {"r²SCAN+rVV10": -0.71, "rev-vdW-DF2": -0.55, "optB88-vdW": -0.93, "spread": "0.38 eV (54%)"}, "vibrations": "calculated", "desorption": {"log10_rate_constant_per_second": {"r²SCAN+rVV10": [12.6, "at once", "at once"], "rev-vdW-DF2": ["at once", "at once", "at once"], "optB88-vdW": [10.0, 11.9, "at once"]}}}, "fastest_reaction_by_r²SCAN+rVV10_at_250_C": {"equation": "F* + Hf(NMe₂)₄ → NMe₂* + HfF(NMe₂)₃", "doubts": ["Some of these results are doubtful; see the notes after them."], "sort": "a swap of its NMe₂ for the face's F", "lengths_at_its_top_Å": {"Hf–N, parting": 3.3, "Hf–F, forming": 2.01, "N–Ti, forming": 2.06}, "barrier_eV": {"r²SCAN+rVV10": 1.51, "rev-vdW-DF2": 1.77, "optB88-vdW": 1.71, "spread": "0.26 eV (17%)"}, "desorption_barrier_of_the_by_product_eV": "The products lie under 0.1 eV higher apart than where the path ended, which may be a strained state.", "vibrations": "calculated", "notes_on_the_results": {"doubts": ["Its saddle is very loose, or another motion's.", "On its path the molecule comes near its periodic image, so the values include that contact."]}}, "log10_rate_of_the_fastest_reaction_per_site_per_second": {"r²SCAN+rVV10": [-16.3, -14.2, -12.8], "rev-vdW-DF2": [-21.2, -18.2, -16.1], "optB88-vdW": [-15.9, -13.9, -12.5], "spread": [5.3, 4.3, 3.6]}}, "HfO₂": {"cell": "1.19 nm², 105 atoms before the gas, 1×1 k-points and 540 eV", "doubts": ["Some of these results are doubtful; see the notes after them."], "whole_molecule": {"held_by": "1 bond between its Hf and the face's O, 1 bond between its N and the face's Hf and 1 hydrogen bond between its N and the face's H", "shortest_distances_Å": {"its Hf to the face's O": 2.13, "its N to the face's Hf": 2.33, "its N to the face's H": 1.88}, "its_most_stretched_bond": "Hf–N, by 11%", "bader_charge_of_the_bound_molecule_e": 0.07, "binding_energy_eV": {"r²SCAN+rVV10": -2.19, "rev-vdW-DF2": -1.83, "optB88-vdW": -2.14, "HSE06-D3(BJ)": -2.18, "ωB97M-V": -2.24, "spread": "0.41 eV (19%)"}, "vibrations": "calculated", "desorption": {"log10_rate_constant_per_second": {"r²SCAN+rVV10": [-2.5, 2.2, 5.5], "rev-vdW-DF2": [1.7, 5.7, 8.3], "optB88-vdW": [-1.9, 2.7, 5.9], "HSE06-D3(BJ)": [-2.4, 2.3, 5.5], "ωB97M-V": [-3.2, 1.7, 5.0], "spread": [4.9, 4.0, 3.3]}}}, "fastest_reaction_by_r²SCAN+rVV10_at_250_C": {"equation": "O–H* + Hf(NMe₂)₄ → O–Hf(NMe₂)₃* + HNMe₂", "doubts": ["Some of these results are doubtful; see the notes after them."], "sort": "exchange of its NMe₂ with the face's O–H", "lengths_at_its_top_Å": {"O–H, parting": 1.1, "H–N, forming": 1.5, "Hf–O, forming": 2.56}, "barrier_eV": {"r²SCAN+rVV10": 0.13, "rev-vdW-DF2": 0.16, "optB88-vdW": 0.12, "HSE06-D3(BJ)": 0.13, "ωB97M-V": 0.11, "spread": "0.05 eV (38%)"}, "desorption_barrier_of_the_by_product_eV": {"r²SCAN+rVV10": 1.08, "rev-vdW-DF2": 0.94, "optB88-vdW": 1.08, "HSE06-D3(BJ)": 0.92, "ωB97M-V": 1.17, "spread": "0.25 eV (23%)"}, "vibrations": "calculated and estimated", "notes_on_the_results": {"doubts": ["Another proposed path, which might be lower, came to nothing in DFT."]}}, "log10_rate_of_the_fastest_reaction_per_site_per_second": {"r²SCAN+rVV10": [4.1, 4.1, 4.0], "rev-vdW-DF2": [4.1, 4.1, 3.9], "optB88-vdW": [4.1, 4.1, 4.0], "HSE06-D3(BJ)": [4.1, 4.1, 4.0], "ωB97M-V": [4.1, 4.1, 4.0], "spread": [0.0, 0.0, 0.1]}, "other_reactions": [{"equation": "Hf(NMe₂)₄ → HfC₈H₂₄N₄(H)*, with what it took from the face in brackets", "no_result": "DFT followed it, but its top, its product or its rate was unsound, so its values are left out. As calculated it wasn't clearly faster than those that are given, though it might be."}, {"equation": "Hf(NMe₂)₄ → Hf(NMe₂)₃* + NMe₂*", "no_result": "DFT followed it, but its top, its product or its rate was unsound, so its values are left out. As calculated it wasn't clearly faster than those that are given, though it might be."}], "notes_on_the_results": {"doubts": ["The face has rearranged under the bound molecule, in that 1 of its Hf–O bonds parted. The binding includes that, and no barrier to it was searched for."]}}}, "comparison": {"about": "These are calculated steps on ideal slabs, and no forecast of whether or where a film grows, even where the methods agree. A rule that we built on such steps called 22 of 50 published cases of selective deposition rightly (44%), where always saying “no selectivity” gets 25. What follows comes from the same states as the rates above. The precursor's uptake is how often an empty site gains it for at least a second. Where the bound molecule stays that long, every collision is assumed to count, less any that a calculated saddle before that state turns back. Otherwise it's the collisions times the chance of its likeliest reaction that leaves its central atom there. It has a range where a product can fall back or carry that atom off, or where the whole molecule, if it ignored its neighbours, would fill most sites but leaves within a second, as the further step that uses that state up takes a second or no time. Where r²SCAN+rVV10 has a by-product leave within that second, its calculated exit is the further step, and gives no range.", "at_250_C": "By r²SCAN+rVV10, on F-covered TiN the precursor soon desorbs, and has no reaction, as far as our few DFT runs show, that leaves its central atom there. On HfO₂ the precursor is taken up by reacting (O–H* + Hf(NMe₂)₄ → O–Hf(NMe₂)₃* + HNMe₂), at about 10^4 s⁻¹."}, "run_times": {"about": "Measured hours of all the calculations that this pair draws on, most of which other records share. A card is a GPU.", "programs": ["dft", "dft", "PET-MAD-S 1.6.0", "dft-python", "simple-dftd3 1.7"], "r²SCAN+rVV10": {"core_hours": 795.86}, "rev-vdW-DF2": {"core_hours": 28.55}, "optB88-vdW": {"core_hours": 37.12}, "HSE06-D3(BJ)": {"core_hours": 3.02, "card_hours": 0.06}, "ωB97M-V": {"core_hours": 8.68, "card_hours": 0.14}, "searches, and other runs": {"core_hours": 141.72, "card_hours": 0.1}}}